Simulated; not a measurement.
{"formula": "BaCaTe2", "space_group": "R-3m", "property": "phonon spectrum", "method": {"name": "harmonic phonons by finite displacements in r²SCAN+rVV10", "program": "The DFT code for the forces and phonopy 4.13 for the interpolation, with our own scripts for the force constants and sums", "known_error": "In our tests of r²SCAN on insulators without moments, the highest optical frequency at Γ, without any longitudinal shift, was typically 1.3% from the measured one (91 crystals) and the entropy at 298 K 1.2% (62), with nine in ten within about 6 and 4%, but one soft polar mode was 30% too low."}, "notes": ["The force constants are from frozen waves at 8 distinct wavevectors, on a superlattice that is at least 18 Å across.", "The LO–TO splitting is from Born charges and ε∞ found by perturbation theory with r²SCAN.", "The optical frequencies at Γ are without the shift of the longitudinal modes.", "The sums over the modes are given whether or not the crystal survives to each temperature, and leave out anharmonicity and thermal expansion.", "An instability between the calculated wavevectors could be missed, as could a weak one to a uniform strain.", "The Debye temperature is that of a Debye spectrum with the same mean frequency, and can lie far from the usual one, which rests on the sound waves.", "The dispersion's lines are in the reciprocal axes of the conventional cell, and run from Γ up to the wave that doubles the primitive cell. A point with * is interpolated, which is least sure for the lowest branches, and can make a real mode imaginary. At ζ = 0 the longitudinal modes have their shift for that direction.", "Wavevectors q are in the reciprocal axes of the conventional cell.", "The values leave out spin–orbit coupling.", "The remaining notes are on the crystal's structure and ground state.", "The gap in r²SCAN+rVV10 is typically 20 to 30% too narrow, by our tests.", "With spin–orbit coupling a gap in r²SCAN+rVV10 is usually too narrow, so it needn't be nearer the real one than the gap without."], "values": {"has_imaginary_modes": false, "highest_frequency_cm-1": 207, "optical_frequencies_at_gamma_cm-1": [87, 87, 88, 88, 109, 110, 146, 146, 187], "highest_longitudinal_frequency_at_gamma_cm-1": 207, "frequencies_at_zone_boundary_cm-1": {"q = (0, 0, 3/2)": [46, 46, 56, 56, 66, 77, 100, 100, 144, 147, 147, 207], "q = (0, 1/2, 1)": [48, 49, 72, 86, 86, 94, 99, 108, 120, 145, 147, 182], "q = (1/2, 0, 1/2)": [54, 65, 74, 74, 87, 96, 102, 111, 120, 144, 146, 177]}, "dispersion_cm-1": {"(ζ, 0, 0)": {"ζ = 0": [0, 0, 0, 87, 87, 88, 94, 109, 110, 146, 187, 192], "ζ = 3/8*": [52, 62, 69, 72, 85, 94, 102, 106, 122, 145, 151, 182], "ζ = 3/4": [36, 36, 54, 85, 91, 92, 100, 112, 116, 146, 163, 172], "ζ = 9/8*": [32, 45, 58, 60, 71, 95, 99, 100, 129, 145, 162, 196], "ζ = 3/2": [48, 49, 72, 86, 86, 94, 99, 108, 120, 145, 147, 182]}, "(ζ, ζ, 0)": {"ζ = 0": [0, 0, 0, 87, 87, 88, 94, 109, 110, 146, 187, 192], "ζ = 1/6*": [39, 58, 67, 74, 81, 95, 100, 105, 120, 146, 163, 180], "ζ = 1/4": [53, 61, 65, 85, 94, 99, 101, 105, 119, 147, 154, 167], "ζ = 1/3*": [60, 66, 68, 85, 94, 97, 102, 110, 114, 147, 159, 159], "ζ = 1/2": [48, 49, 72, 86, 86, 94, 99, 108, 120, 145, 147, 182]}, "(0, 0, ζ)": {"ζ = 0": [0, 0, 0, 87, 87, 88, 88, 109, 139, 146, 146, 207], "ζ = 3/8*": [14, 14, 19, 80, 80, 93, 93, 106, 140, 146, 146, 207], "ζ = 3/4*": [27, 27, 38, 72, 72, 97, 97, 98, 142, 146, 146, 207], "ζ = 9/8*": [39, 39, 55, 63, 63, 86, 99, 99, 144, 147, 147, 207], "ζ = 3/2": [46, 46, 56, 56, 66, 77, 100, 100, 144, 147, 147, 207]}}, "density_of_states": {"bin_width_cm-1": 20, "percent_of_modes": [0, 3, 14, 14, 22, 21, 2, 14, 8, 3, 0]}, "mean_frequency_cm-1": 102, "mean_frequency_by_element_cm-1": {"Ba": 85, "Ca": 149, "Te": 88}, "debye_temperature_of_the_mean_frequency_K": 196, "widest_gap_cm-1": 0, "zero_point_energy_meV_per_atom": 19.0, "vibrational_free_energy_meV_per_atom": {"50 K": 18, "100 K": 10, "200 K": -19, "298 K": -60, "600 K": -230, "1000 K": -517}, "vibrational_entropy_J_per_K_mol_atoms": {"50 K": 7.8, "100 K": 19.8, "200 K": 35.3, "298 K": 44.9, "600 K": 62.1, "1000 K": 74.8}, "isochoric_heat_capacity_J_per_K_mol_atoms": {"50 K": 13.2, "100 K": 20.6, "200 K": 23.7, "298 K": 24.4, "600 K": 24.8, "1000 K": 24.9}, "isochoric_specific_heat_at_298_K_J_per_g_K": 0.225, "mean_on_site_force_constant_N_per_m": {"Ba": 66, "Ca": 55, "Te": 64}, "rms_displacement_along_one_axis_at_298_K_Å": {"Ba": 0.11, "Ca": 0.115, "Te": 0.107}, "rms_displacement_along_one_axis_at_0_K_Å": {"Ba": 0.041, "Ca": 0.056, "Te": 0.041}, "rms_displacement_by_axis_at_298_K_Å": {"Ba": {"c": 0.113, "perpendicular to c": 0.109}, "Ca": {"c": 0.111, "perpendicular to c": 0.117}, "Te": {"c": 0.107, "perpendicular to c": 0.108}}}, "structure": {"cell": {"a": 4.718, "c": 23.214}, "sites": [["Ba", "3a", 0, 0, 0], ["Ca", "3b", 0, 0, 0.5], ["Te", "6c", 0, 0, 0.2415]], "relaxed_in": "r²SCAN+rVV10", "starting_structure": "a calculated one from the Alexandria database"}, "ground_state": {"method": "r²SCAN+rVV10", "program": "dft", "energy_above_hull_meV_per_atom": 25, "magnetic_order": "none"}, "notes_on_the_results": {"notes": ["The zone's boundary is listed only where a wave doubles the cell. The softest mode there has 58% of its kinetic energy on Ba and 42% on Te, and moves the atoms mostly perpendicular to c. Ba moves furthest.", "The spectrum has no gap wider than 6 cm⁻¹."]}, "run_times": {"this_property": ["r²SCAN+rVV10 single point, 7 runs (4 atoms, 256 k-points): 9 to 22 s each on 4 vCPUs (AMD EPYC), summing to 2.1 min.", "r²SCAN+rVV10 single point, 27 runs: from 12 s (8 atoms, 128 k-points) to 32 s (16 atoms, 64 k-points) on 16 vCPUs (AMD EPYC), summing to 8.8 min.", "r²SCAN DFPT permittivity and Born charges with their ground state (4 atoms, 108 k-points, further k-points of its own for the field's response): 29 s on 4 vCPUs (AMD EPYC).", "phonopy, phonon spectrum and thermal properties from given force constants (4 atoms): 2 s on 4 vCPUs (AMD EPYC).", "phonopy, phonon density of states from given force constants (4 atoms): 2 s on 4 vCPUs (AMD EPYC).", "phonopy, phonon dispersion from given force constants (4 atoms): 2 s on 4 vCPUs (AMD EPYC).", "Together these used 2.5 vCPU-hours."]}}